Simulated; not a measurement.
{"formula": "Zr2Pt2GaBi", "space_group": "I-42d", "property": "point defect", "of": {"defect": "Ga vacancy"}, "method": {"name": "DD-RSH-CAM supercell at one k-point, with the atoms held where r²SCAN left them after a search in PBEsol, and corrected for its size", "program": "VASP 6.6.1, with our DFT code for the band gap and the permittivities, and pydefect 0.10.1 for the correction"}, "notes": ["Each charge's spin was chosen at a k-point that splits degenerate levels, and in PBEsol unless another came close there, so a higher one may be the true one.", "The remaining notes are on the crystal's structure and ground state.", "In an intermetallic compound, boride, carbide or silicide of a transition metal, the gap in r²SCAN can be too wide as well as too narrow.", "With spin–orbit coupling a gap in r²SCAN is usually too narrow, so it needn't be nearer the real one than the gap without."], "caution": "Some of these results are doubtful; see the notes after them.", "values": {"host_band_gap_eV": 1.06, "stable_charges": [2, 1, 0, -1, -2, -3], "further_charges_may_be_stable": true, "transition_levels": [{"charges": "+2/+1", "above_valence_band_eV": null, "below_conduction_band_eV": null}, {"charges": "+1/0", "above_valence_band_eV": 0.31, "below_conduction_band_eV": 0.74}, {"charges": "0/-1", "above_valence_band_eV": 0.64, "below_conduction_band_eV": 0.42}, {"charges": "-1/-2", "above_valence_band_eV": 0.72, "below_conduction_band_eV": 0.34}, {"charges": "-2/-3", "above_valence_band_eV": 0.86, "below_conduction_band_eV": 0.19}]}, "structure": {"cell": {"a": 6.359, "c": 12.672}, "sites": [["Zr", "8c", 0, 0, 0.2442], ["Pt", "8d", 0.2343, 0.25, 0.125], ["Ga", "4a", 0, 0, 0], ["Bi", "4b", 0, 0, 0.5]], "relaxed_in": "r²SCAN", "starting_structure": "a calculated one from the Open Quantum Materials Database"}, "ground_state": {"method": "r²SCAN", "program": "our DFT code", "energy_above_hull_meV_per_atom": 0, "magnetic_order": "none"}, "notes_on_the_results": {"notes": ["Charges from +3 to −3 were calculated, in a supercell of 60 atoms whose images lie 11.9 Å apart. There, at one mean-value k-point, away from Γ, VASP relaxed 17 defect structures with PBEsol, and then, with r²SCAN, the best at each charge that the defect held. A relaxation stops, often at its first step in the second functional, once it is predicted to gain under 4 meV more in the first or 8 meV in the second, and that gain is counted. One that runs out of steps may have up to 50 meV left. The size correction (after Kumagai and Oba) uses a static permittivity of 22.", "VASP then ran DD-RSH-CAM on seven of the defect's structures and on the perfect cell, with the atoms held. Those are the states that were stable in r²SCAN or might become so, and the hybrid hasn't tested any other charge. The valence-band top is the perfect cell's highest level, moved by r²SCAN's step from its k-point to the true top, and the gap of 1.1 eV is DD-RSH-CAM's by our DFT code. These values leave out spin–orbit coupling, which narrows the ground state's gap by 0.14 eV. DD-RSH-CAM's share of exact exchange falls from 100% at short range to 6% at long range, which is the inverse of the crystal's electronic permittivity, and is half way between at 0.4 Å. Where a band edge is made of d levels whose shell isn't full, DD-RSH-CAM's gap can be far too wide: by 1 to 3 eV in the monoxides from MnO to NiO (Liu et al., 2020, J. Phys.: Condens. Matter 32, 015502). In our tests it is 0.7 eV too wide in TiO₂, whose shell is empty, and in LiCoO₂, whose cobalt has no moment, it is 6.5 eV where HSE06 gives 4.2.", "A carrier that is widely spread in r²SCAN isn't shown to be localised in the hybrid. In so small a cell its exchange with itself and the size correction then make its level too deep, so that isn't settled.", "A charge of +3 isn't counted, since its last carriers may belong to the host, and stay near the defect only in so small a cell. But it may be a real state of the defect.", "As the Fermi level rises through the gap, the defect's charge seems to go from +3 to +2, then +1, then 0, then −1, then −2, then −3. (+3/+2) isn't settled, and came out 0.06 eV above the valence-band top and 1.00 eV below the conduction-band bottom. (+2/+1) isn't settled, and came out 0.18 eV above the valence-band top and 0.87 eV below the conduction-band bottom. (+1/0) lies 0.31 eV above the valence-band top and 0.74 eV below the conduction-band bottom. (0/−1) lies 0.64 eV above the valence-band top and 0.42 eV below the conduction-band bottom. (−1/−2) lies 0.72 eV above the valence-band top and 0.34 eV below the conduction-band bottom. (−2/−3) lies 0.86 eV above the valence-band top and 0.19 eV below the conduction-band bottom.", "Counting from the valence-band top, the study from r²SCAN's energies, in HSE06's gap of 1.2 eV, has (0/−1) at 0.72 eV; (−1/−2) at 0.81 eV; (−2/−3) at 0.96 eV. That puts (0/−1) 0.53 eV, (−1/−2) 0.44 eV and (−2/−3) 0.28 eV below HSE06's conduction-band bottom.", "At a charge of +1, with two unpaired electrons and 45% of the atoms' spin on four Zr, its 4 nearest Pt (at first 2.69 Å away) move about 0.05 Å outwards, and its 6 nearest Zr (at first 3.09 to 3.18 Å away) move by under 0.05 Å on average. At a charge of 0, with three unpaired electrons and 56% of the atoms' spin on six Zr, its 4 nearest Pt (at first 2.69 Å away) move about 0.05 Å outwards, and its 6 nearest Zr (at first 3.09 to 3.18 Å away) move by under 0.05 Å on average. At a charge of +2, with one unpaired electron and 62% of the atoms' spin on five Zr and one Pt, its 4 nearest Pt (at first 2.69 Å away) move about 0.05 Å outwards, and its 6 nearest Zr (at first 3.09 to 3.18 Å away) move about 0.05 Å outwards. At a charge of −1, with two unpaired electrons and 62% of the atoms' spin on six Zr and two Pt, its 4 nearest Pt (at first 2.69 Å away) move about 0.1 Å outwards, and its 6 nearest Zr (at first 3.09 to 3.18 Å away) move about 0.05 Å inwards. At a charge of +3, its 4 nearest Pt (at first 2.69 Å away) move about 0.05 Å outwards, and its 6 nearest Zr (at first 3.09 to 3.18 Å away) move about 0.1 Å outwards.", "That near the valence-band top, and at so high a charge, (+3/+2) and (+2/+1) may not lie in the gap at all, given the error of the correction for the cell's size. That near the conduction-band bottom, and at so high a charge, (−2/−3) may not lie in the gap at all, given the error of the correction for the cell's size.", "The charges −1 and −2 are stable by 0.07 eV at most, which is within this method's error, so they may not all be stable."], "on_the_method": {"known_error": "This sort of defect wasn't checked systematically, but donors' levels deeper than 0.1 eV were 0.4 eV from measured ones on average, and anion vacancies' 0.2 eV."}}, "run_times": {"this_property": ["Our DFT code, r²SCAN DFPT permittivity and Born charges with their ground state (12 atoms, 5×5×5 k-mesh, further k-points of its own for the field's response): 46 s on 16 vCPUs (AMD EPYC).", "Our DFT code, RPA@r²SCAN dielectric matrix at one q-point with its ground state (12 atoms, 4 k-points, 1,069 empty bands, 150 eV screening cutoff): 31 s on 16 vCPUs (AMD EPYC).", "Our DFT code, DD-RSH-CAM single point (12 atoms, 75 k-points): 91 s on 16 vCPUs (Intel Xeon).", "Our DFT code, DD-RSH-CAM's screened stand-in single point with band energies (12 atoms, 75 k-points, bands at 1 k-point): 83 s on 16 vCPUs (AMD EPYC).", "Our DFT code, r²SCAN single point (12 atoms, 32 k-points): 12 s on 4 vCPUs (AMD EPYC).", "Our DFT code, HSE06 single point with band energies (12 atoms, 75 k-points, bands at 1 k-point): 83 s on 16 vCPUs (AMD EPYC).", "Our DFT code, r²SCAN single point with band energies (12 atoms, 75 k-points, bands at 4 k-points): 15 s on 4 vCPUs (AMD EPYC).", "Our DFT code, r²SCAN DFPT Γ-point phonons, permittivity and Born charges with their ground state (12 atoms, 5×5×5 k-mesh, further k-points of its own for the field's response): 84 s on 16 vCPUs (AMD EPYC).", "pydefect, finite-size charge corrections, 26 runs: 2 to 4 s each on 4 vCPUs (AMD EPYC), summing to 67 s.", "Its runs, timed or not, include those on the perfect crystal, and the semilocal search for the defect's structures."]}}